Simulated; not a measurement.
{"material": "amorphous Al₄₇La₂₈Zr₁₉Hf₆ oxynitride with 39% N", "family": "amorphous high-κ oxides", "design": {"base": "Al", "second": "Zr", "second_percent": 19, "third": "Hf", "third_percent": 6, "fourth": "La", "fourth_percent": 28, "nitrogen": 39}, "nominal_atomic_percent": {"Al": 19.92, "Hf": 2.54, "La": 11.87, "N": 22.47, "O": 35.15, "Zr": 8.05}, "method": "One cell of this glass, which learned potentials quenched from the melt and DFT then relaxed. One cell's values scatter about the glass's. Springs kept the hot anions from pairing. So fast a quench leaves more disorder than a real glass has, and the composition may really crystallise or unmix. VASP then calculated the cells in r²SCAN+rVV10 at one k-point, without spin. A cell counts as relaxed if no force is over 0.15 eV/Å. A learned potential proposes how the ions follow a strain or a field, and directions in which it slides are pinned. That can leave one cell's modulus a fifth too high. The moduli are Voigt's averages, an upper bound. Neighbours are counted within 1.32 times the cation's usual distance to its three nearest anions, and their means are over the cations. The mean bond length averages each kind of bond's median. The formation energy is from the elements' crystals and molecules, whose runs had their own cutoff and k-meshes, with no correction. The electrons' responses are plain r²SCAN's. The spectrum is of independent electrons on a finer mesh, with the empty bands raised by HSE06's shift. Tauc's line is fitted where α is 30,000 to 200,000 per cm, and no gap is given where it ends well below the cells' lowest transitions. The index is at 633 nm, from ε∞ in a finite field, with that spectrum's dispersion.", "check_against_measurements": {"summary": "Against measurements on dense films and bulk glasses of oxides and oxynitrides, this method's mean error, and its root-mean-square error in a change, were: density 1% low and 5% (45 cases); Young's modulus 18% low and 21% (29 cases); index 1% high and 3% (34 cases); dielectric constant κ 3% low and 37% (76 cases); Tauc gap 13% low and 23% (31 cases, and 1 with no value). Over amorphous materials of all sorts, they were 1% high and 2% for 50 bond lengths, and 1% high and 13% for 53 coordination numbers. No formation energy or thermal conductivity was compared.", "properties": {"density": {"bar": "met", "least_change_taken_as_resolved": "12%"}, "Young's modulus": {"bar": "missed, with an error in a change of 21% (23% among films), against a bar of 11% and 64% for predicting no change", "least_change_taken_as_resolved": "26%"}, "refractive index": {"bar": "missed, with an error in a change of 4.1% among films, against a bar of 3.5% and 19% for predicting no change", "least_change_taken_as_resolved": "7%"}, "dielectric constant κ": {"bar": "missed, with an error in a change of 37% (45% among films), against a bar of 15% and 90% for predicting no change", "least_change_taken_as_resolved": "57%"}, "Tauc gap": {"bar": "missed, with an error in a change of 23%, against a bar of 9% and 39% for predicting no change", "least_change_taken_as_resolved": "26%"}, "mean bond length": {"bar": "missed, with an error in a change of 2.7% among films, against a bar of 2% and 22% for predicting no change", "least_change_taken_as_resolved": "4%"}, "mean coordination number": {"bar": "missed, with an error in a change of 13% (15% among films), against a bar of 10% and 69% for predicting no change", "least_change_taken_as_resolved": "17%"}}}, "atoms_in_the_cell": {"Al": 19, "Hf": 3, "La": 11, "N": 22, "O": 34, "Zr": 8}, "density_g_per_cm3": 5.158, "youngs_modulus_gpa": 122.362, "mean_coordination": 5.171, "mean_bond_length_angstrom": 2.158, "formation_energy_ev_per_atom": -2.666, "static_dielectric_constant": 18.72, "refractive_index": 2.151, "tauc_gap_ev": 3.796, "bulk_modulus_gpa": 99.769, "shear_modulus_gpa": 47.222, "electronic_dielectric_constant": 4.422, "hse06_gap_between_levels_at_gamma_ev": 3.847, "failures": [], "structure_from_the_learned_potential": {"cubic_cell_side_angstrom": 11.032, "positions_angstrom": {"Al": [[3.115, 9.361, 4.501], [8.205, 2.629, 8.113], [9.258, 3.09, 0.016], [3.925, 2.835, 10.761], [4.509, 5.276, 7.811], [7.387, 0.269, 3.849], [10.326, 0.306, 3.853], [2.969, 0.781, 6.27], [7.737, 7.904, 3.762], [4.222, 7.683, 9.582], [4.811, 2.393, 8.252], [6.023, 7.073, 1.044], [1.978, 5.17, 6.745], [5.457, 8.968, 3.375], [8.737, 0.158, 6.571], [0.485, 9.068, 1.507], [0.648, 10.596, 6.523], [2.082, 5.245, 9.758], [0.685, 1.262, 2.01]], "Hf": [[5.196, 4.891, 2.679], [9.436, 8.389, 6.945], [3.105, 7.877, 1.807]], "La": [[9.874, 6.487, 0.901], [10.898, 2.9, 5.937], [7.766, 8.995, 9.879], [7.604, 5.413, 6.081], [5.911, 9.731, 6.83], [0.172, 6.57, 4.322], [1.107, 2.152, 9.511], [7.0, 4.824, 9.999], [1.932, 4.052, 2.315], [5.497, 2.569, 5.293], [3.508, 10.581, 10.482]], "N": [[0.157, 10.561, 2.425], [8.789, 0.842, 2.857], [0.292, 9.145, 7.607], [6.012, 1.207, 3.153], [10.133, 10.588, 5.501], [8.171, 9.821, 7.67], [3.472, 6.275, 6.661], [2.797, 8.654, 8.904], [1.165, 4.349, 8.229], [2.353, 10.115, 5.943], [4.533, 7.947, 0.36], [2.4, 3.906, 10.987], [10.184, 9.093, 0.189], [7.973, 3.354, 1.372], [3.799, 9.717, 2.762], [10.51, 1.825, 0.607], [5.611, 5.006, 4.695], [4.83, 1.486, 0.697], [6.135, 7.295, 2.876], [3.49, 5.999, 2.8], [0.149, 2.046, 3.636], [4.771, 8.648, 5.087]], "O": [[4.515, 0.905, 7.154], [0.903, 7.457, 2.123], [1.334, 1.239, 6.956], [3.412, 1.708, 9.395], [5.694, 5.331, 0.794], [1.345, 4.597, 5.185], [1.278, 10.876, 9.832], [9.751, 4.667, 10.339], [7.571, 7.063, 0.162], [7.603, 10.93, 0.337], [3.491, 1.378, 4.691], [8.143, 2.467, 9.84], [2.251, 7.796, 4.574], [4.131, 3.229, 2.827], [2.301, 1.506, 1.531], [7.8, 7.883, 5.552], [6.56, 2.613, 7.52], [9.24, 7.328, 3.122], [5.205, 3.438, 9.691], [7.114, 9.601, 3.511], [9.369, 1.573, 7.373], [5.613, 8.605, 8.874], [9.725, 6.343, 6.336], [0.792, 6.563, 9.956], [8.809, 3.605, 4.764], [1.977, 9.072, 0.542], [9.326, 7.406, 8.737], [0.936, 6.641, 7.004], [7.288, 0.506, 5.589], [6.205, 5.666, 7.961], [10.628, 4.762, 2.511], [4.066, 3.651, 7.211], [8.995, 4.22, 7.773], [3.721, 5.952, 9.317]], "Zr": [[6.782, 1.581, 1.246], [4.008, 1.066, 2.65], [4.224, 6.629, 4.796], [0.743, 8.91, 9.631], [9.378, 3.112, 2.948], [9.527, 11.015, 1.004], [10.464, 5.629, 8.359], [2.26, 8.173, 7.002]]}}, "structure_relaxed_by_dft": {"cubic_cell_side_angstrom": 11.021, "positions_angstrom": {"Al": [[3.115, 9.349, 4.485], [8.189, 2.636, 8.117], [9.235, 3.104, 0.029], [3.927, 2.83, 10.748], [4.513, 5.266, 7.813], [7.39, 0.261, 3.841], [10.331, 0.33, 3.842], [2.972, 0.773, 6.254], [7.727, 7.889, 3.753], [4.202, 7.678, 9.566], [4.791, 2.402, 8.227], [6.006, 7.069, 1.038], [2.007, 5.138, 6.757], [5.452, 8.956, 3.368], [8.737, 0.177, 6.577], [0.476, 9.054, 1.506], [0.661, 10.588, 6.522], [2.08, 5.236, 9.771], [0.697, 1.265, 1.988]], "Hf": [[5.204, 4.876, 2.664], [9.402, 8.374, 6.949], [3.081, 7.862, 1.805]], "La": [[9.862, 6.485, 0.904], [10.901, 2.876, 5.934], [7.733, 8.991, 9.875], [7.617, 5.394, 6.068], [5.895, 9.748, 6.801], [0.174, 6.53, 4.324], [1.086, 2.143, 9.522], [6.996, 4.843, 9.98], [1.94, 4.022, 2.355], [5.491, 2.566, 5.264], [3.493, 10.556, 10.459]], "N": [[0.166, 10.557, 2.419], [8.79, 0.841, 2.851], [0.296, 9.112, 7.564], [6.009, 1.198, 3.152], [10.143, 10.652, 5.505], [8.157, 9.823, 7.671], [3.485, 6.278, 6.659], [2.766, 8.633, 8.89], [1.167, 4.333, 8.244], [2.355, 10.104, 5.924], [4.512, 7.936, 0.355], [2.4, 3.897, 10.998], [10.144, 9.072, 0.209], [7.954, 3.381, 1.391], [3.804, 9.713, 2.75], [10.492, 1.852, 0.622], [5.616, 4.99, 4.687], [4.843, 1.464, 0.671], [6.133, 7.281, 2.866], [3.486, 5.979, 2.805], [0.171, 2.062, 3.614], [4.759, 8.637, 5.07]], "O": [[4.518, 0.912, 7.135], [0.906, 7.447, 2.131], [1.353, 1.237, 6.961], [3.406, 1.707, 9.375], [5.68, 5.335, 0.78], [1.361, 4.574, 5.193], [1.228, 10.855, 9.821], [9.725, 4.672, 10.33], [7.554, 7.05, 0.146], [7.616, 10.927, 0.326], [3.486, 1.365, 4.67], [8.11, 2.499, 9.847], [2.249, 7.782, 4.57], [4.149, 3.212, 2.817], [2.317, 1.466, 1.504], [7.787, 7.863, 5.544], [6.547, 2.624, 7.503], [9.236, 7.298, 3.139], [5.172, 3.465, 9.65], [7.116, 9.585, 3.507], [9.368, 1.576, 7.416], [5.558, 8.669, 8.869], [9.726, 6.344, 6.349], [0.784, 6.544, 9.969], [8.808, 3.59, 4.773], [1.96, 9.041, 0.529], [9.339, 7.425, 8.748], [0.955, 6.597, 7.012], [7.3, 0.524, 5.578], [6.207, 5.685, 7.937], [10.621, 4.768, 2.524], [4.028, 3.661, 7.187], [8.976, 4.221, 7.771], [3.713, 5.946, 9.305]], "Zr": [[6.782, 1.589, 1.24], [4.009, 1.022, 2.643], [4.231, 6.611, 4.801], [0.72, 8.887, 9.607], [9.374, 3.106, 2.944], [9.526, 10.997, 0.998], [10.465, 5.622, 8.352], [2.256, 8.156, 6.978]]}}, "run_times": ["melt and quench on the learned potential PET-MAD-S 1.6 (with VASP's single points, to correct its pressure), 6 runs (97 to 99 atoms): 6,100 to 9,700 s each on 4 vCPUs (AMD EPYC).", "r²SCAN+rVV10 relaxation in VASP, 6 runs (97 to 99 atoms): 439 to 1,741 s each on 16 vCPUs (AMD EPYC, Intel Xeon).", "r²SCAN response to a field in VASP, 4 runs (97 to 99 atoms): 1,898 to 3,026 s each on 16 vCPUs (AMD EPYC, Intel Xeon).", "r²SCAN+rVV10 force constants in VASP, 4 runs (97 to 99 atoms): 547 to 965 s each on 16 vCPUs (AMD EPYC, Intel Xeon).", "r²SCAN+rVV10 elastic constants in VASP, 6 runs (97 to 99 atoms): 1,087 to 2,266 s each on 16 vCPUs (AMD EPYC, Intel Xeon).", "HSE06 levels in VASP, 4 runs (97 to 99 atoms): 267 to 343 s each on 16 vCPUs (AMD EPYC, Intel Xeon).", "r²SCAN optical spectrum in VASP, 4 runs (97 to 99 atoms): 847 to 1,035 s each on 16 vCPUs (AMD EPYC, Intel Xeon)."]}